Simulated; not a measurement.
{"formula": "BaSrScO4", "space_group": "I4mm", "property": "magnetic moments under pressure", "method": {"name": "r²SCAN, from cells of slightly less and more volume with the shape and atoms relaxed, at 0 K", "program": "dft", "known_error": "In our tests of r²SCAN on three strongly magnetic metals, the net moment's fall with pressure was within 12% of the measured one in two of them, but three times too small in YFe₂, and in 29 crystals whose d ln m/d ln V was 1 or more, another meta-GGA found no magnetic order in half, and typically differed by a factor of two in the rest."}, "notes": ["The remaining notes are on the crystal's structure and ground state.", "r²SCAN can give a metal moments that are too large, or that the real one lacks, and can choose the wrong order."], "caution": "Some of these results are doubtful; see the notes after them.", "structure": {"cell": {"a": 4.127, "c": 12.985}, "sites": [["Ba", "2a", 0, 0, 0], ["Sr", "2a", 0, 0, 0.2822], ["Sc", "2a", 0, 0, 0.645], ["O", "2a", 0, 0, 0.4796], ["O", "2a", 0, 0, 0.8064], ["O", "4b", 0, 0.5, 0.1502]], "relaxed_in": "r²SCAN", "starting_structure": "a calculated one from the Alexandria database"}, "values": {"log_moment_slope_with_log_volume": 0.33, "hydrostatic_bulk_modulus_GPa": 100.0}, "ground_state": {"method": "r²SCAN", "program": "dft", "energy_above_hull_meV_per_atom": 107, "magnetic_order": "ferromagnetic"}, "notes_on_the_results": {"notes": ["With 2% less and more volume (steps of 0.02 in ln V), and the shape and atoms relaxed, in the same magnetic order, the pressure changes by +2.08 and −1.92 GPa, which is a bulk modulus of 100 GPa. Each 1% of volume changes a by 0.35% and c by 0.31%.", "The integral of the spin density's size, which is 0.17 μB per atom, changes by −0.66% when squeezed and by +0.64% when stretched, so d ln m/d ln V is 0.33. The net moment doesn't change.", "Its elastic constants didn't settle whether the structure is mechanically stable, and these results are for it with its symmetry kept.", "The remaining notes are on the crystal's structure and ground state.", "The crystal's carriers and moments are those of holes in its anions' p bands. A functional without exact exchange spreads such holes too far, and so can a hybrid on the same symmetric structure. A real crystal would probably trap them, on single anions or in bonds between two, and not be a magnetic metal."]}, "run_times": {"this_property": ["r²SCAN relaxation in a fixed cell, 7 runs (7 atoms, 800 k-points, spin-polarised): from 13 s (2 steps) to 29 s (4 steps) on 16 vCPUs, summing to 2.6 min."]}}